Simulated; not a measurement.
{"formula": "Ca3PN", "space_group": "Pnma", "property": "spin–orbit splittings at the band edges", "method": {"name": "r²SCAN with spin–orbit coupling", "program": "dft", "known_error": "In our tests on 11 semiconductors with no atom heavier than tellurium, r²SCAN's split-off energies were typically 5% under the measured ones (in Carrier and Wei, arXiv:cond-mat/0403409), while its gaps are usually too narrow, and its spin splittings have had only one test against measurement (Sakano et al., arXiv:1205.3005)."}, "notes": ["The bands, and so the gap, were made self-consistent with spin–orbit coupling, with no atom moved.", "The crystal has an inversion, which with time reversal keeps every level twofold, so no band's spins are split.", "The remaining notes are on the crystal's structure and ground state.", "The gap in r²SCAN is typically 20 to 30% too narrow, by our tests."], "values": {"r²SCAN_gap_without_the_coupling_eV": 1.56, "r²SCAN_gap_with_the_coupling_eV": 1.56, "valence_top_at": "Γ", "conduction_bottom_at": "Γ", "valence_spin_splitting_meV": 0, "valence_spin_splitting_coefficient_α_eV_Å": 0, "conduction_spin_splitting_meV": 0, "conduction_spin_splitting_coefficient_α_eV_Å": 0}, "structure": {"cell": {"a": 6.701, "b": 9.403, "c": 6.616}, "sites": [["Ca", "4c", 0.0183, 0.25, 0.0653], ["Ca", "8d", 0.2089, 0.0345, 0.7087], ["P", "4c", 0.4628, 0.25, 0.9929], ["N", "4a", 0, 0, 0]], "relaxed_in": "r²SCAN", "starting_structure": "a guess, made by putting other elements into another crystal's structure, and relaxing or resizing it with learned potentials"}, "ground_state": {"method": "r²SCAN", "program": "dft", "energy_above_hull_meV_per_atom": 0, "magnetic_order": "none"}, "notes_on_the_results": {"notes": ["Without the coupling, the valence edge at Γ has three levels within 37 meV. With it, the second pair of levels there lies 13 meV lower than the first, and the third 45 meV lower. The closest fit to one threefold level has a split-off energy of 20 meV. That doesn't count as a value, since unrelated levels can fit so small an energy by chance.", "Without the coupling, the conduction edge isn't a threefold level that lies clear of the other bands, so it gets no split-off energy."]}, "run_times": {"this_property": ["r²SCAN+SOC single point with band energies (20 atoms, 24 k-points, with a search for the band edges over many further k-points): 24 s on 16 vCPUs (AMD EPYC)."]}}